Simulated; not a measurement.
{"formula": "SrMg3Pd", "space_group": "Pm-3m", "property": "electric field gradients and quadrupole couplings", "method": {"name": "r²SCAN", "program": "dft", "known_error": "These runs use the DFT code's usual PAW data, as the ground state did."}, "notes": ["The gradients are for atoms at rest. Vzz is the tensor's principal value of largest size. A coupling is the size of eQVzz/h, for the isotope's tabulated quadrupole moment Q (Stone, IAEA, INDC(NDS)-0833, 2021).", "The gradients are those of the magnetic state, whose order, uneven filling of the orbitals or slight distortion can give a site a gradient or an asymmetry that the structure's symmetry forbids. Where it makes a site's atoms differ, the largest is given. An NQR line leaves out the hyperfine field of that order, which would split it."], "caution": "The crystal's structure or ground state is in some doubt; see the notes after the results.", "structure": {"cell": {"a": 5.108}, "sites": [["Sr", "1a", 0, 0, 0], ["Mg", "3c", 0, 0.5, 0.5], ["Pd", "1b", 0.5, 0.5, 0.5]], "relaxed_in": "r²SCAN", "starting_structure": "a calculated one from the Alexandria database"}, "values": {"sites": {"Sr": {"Vzz_1e21_V_per_m2": 0.0}, "Mg": {"Vzz_1e21_V_per_m2": -3.17, "asymmetry": 0.0, "Vzz_axis": "along ⟨100⟩ (towards a neighbouring Pd)", "isotope": "25Mg", "quadrupole_coupling_size_MHz": 15.3, "highest_NQR_line_MHz": 4.58}, "Pd": {"Vzz_1e21_V_per_m2": 0.0}}}, "ground_state": {"method": "r²SCAN", "program": "dft", "energy_above_hull_meV_per_atom": 73, "magnetic_order": "ferromagnetic"}, "notes_on_the_results": {"notes": ["Among the atoms of Mg, Vzz lies along 3 different directions.", "The remaining notes are on the crystal's structure and ground state.", "DFT often gives a metal weak moments that the real one lacks, so this one's may not be real."]}, "run_times": {"this_property": ["r²SCAN single point with electric field gradients (5 atoms, 3,456 k-points, spin-polarised): 89 s on 4 vCPUs (Intel Xeon).", "r²SCAN single point with electric field gradients on a coarser k-mesh as a check (5 atoms, 1,458 k-points, spin-polarised): 40 s on 4 vCPUs (Intel Xeon).", "Together these used 8.6 vCPU-minutes."]}}